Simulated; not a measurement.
{"formula": "In3GaP4", "space_group": "P-43m", "property": "point defect", "of": {"defect": "C on P's site"}, "method": {"name": "r²SCAN supercell at one k-point, searched from several starting structures in PBEsol, corrected for its size, and set against HSE06's band edges", "program": "VASP 6.6.1, with our DFT code for the band edges and the permittivity, and pydefect 0.10.1 for the correction", "known_error": "Twenty-four acceptors' levels were 0.26 eV from measured ones on average, and mostly too deep; formation energies were 0.5 eV off for Schottky and Frenkel pairs, nearly all in halides, and a like calculation of neutral oxygen vacancies was 0.8 eV off."}, "notes": ["Only the nearest neighbours are listed, so longer bonds may be left out.", "The remaining notes are on the crystal's structure and ground state.", "The gap in r²SCAN is typically 20 to 30% too narrow, by our tests."], "caution": "Some of these results are doubtful; see the notes after them.", "structure": {"cell": {"a": 5.792}, "sites": [["In", "3c", 0, 0.5, 0.5], ["Ga", "1a", 0, 0, 0], ["P", "4e", 0.2388, 0.2388, 0.2388]], "relaxed_in": "r²SCAN", "starting_structure": "a calculated one from the Alexandria database"}, "values": {"host_band_gap_eV": 1.57, "stable_charges": [0, -1], "transition_levels": [{"charges": "0/-1", "above_valence_band_eV": 0.05, "below_conduction_band_eV": 1.52, "kind": "shallow acceptor"}], "formation_energy_with_fermi_level_at_valence_band_top_eV": {"0": 2.96, "-1": 3.02}, "formation_energy_with_fermi_level_in_mid_gap_eV": 2.23, "growth_for_these_energies": {"favours_the_defect": "most", "chemical_potentials_from_elements_at_0_K_eV": {"C": 0.0, "P": -0.76}, "in_equilibrium_with": ["the phases into which the crystal would decompose, in its place", "elemental C", "elemental In", "solid GaP from the Materials Project"]}}, "ground_state": {"method": "r²SCAN", "program": "our DFT code", "energy_above_hull_meV_per_atom": 19, "magnetic_order": "none"}, "notes_on_the_results": {"notes": ["Charges from +3 to −1 were calculated, in a supercell of 48 atoms whose images lie 10.0 Å apart. There, at one mean-value k-point, away from Γ, VASP relaxed 15 defect structures with PBEsol, and then, with r²SCAN, the best at each charge that the defect held. A relaxation stops, often at its first step in the second functional, once it is predicted to gain under 4 meV more in the first or 8 meV in the second, and that gain is counted. One that runs out of steps may have up to 50 meV left. The size correction (after Kumagai and Oba) uses a static permittivity of 12.5.", "Aligned by the mean electrostatic potential, HSE06's valence-band top lies 0.24 eV below r²SCAN's, and its conduction-band bottom 0.11 eV above r²SCAN's, whose gap is 1.22 eV with the supercell's settings. Unless it is said below, a deep level stays put while those edges move, so its depth changes by that edge's shift.", "The level (0/−1) is shallow: no deeper state of its hole was found by a search that began in PBEsol, and a hydrogen-like model with a calculated band mass of 0.6 free-electron masses binds it by roughly 0.051 eV.", "At a charge of −1, it has 1 Ga at 2.03 Å and 3 In at 2.23 Å, where P had 1 Ga at 2.40 Å and 3 In at 2.55 Å.", "These energies put the crystal 19 meV per atom above its competing phases of other formulas, which is within the functional's error, so it is taken as level with them, which narrows the chemical potentials' range or fixes them.", "With the Fermi level at the valence-band top, the formation energy is 4.57 eV at a charge of +3, 4.20 eV at +2 and 4.11 eV at +1. By these runs those charges are never stable, and in a larger cell the defect may not keep them."]}, "run_times": {"this_property": ["Our DFT code, r²SCAN single point (8 atoms, 54 k-points): 4 s on 4 vCPUs (Intel Xeon 6975P-C).", "Our DFT code, HSE06 single point with band energies (8 atoms, 5×5×5 k-mesh, bands at 2 k-points): 37 s on 16 vCPUs (AMD EPYC).", "Our DFT code, r²SCAN single point with band energies (8 atoms, 5×5×5 k-mesh, bands at 4 k-points): 7 s on 4 vCPUs (AMD EPYC).", "Our DFT code, r²SCAN DFPT Γ-point phonons, permittivity and Born charges with their ground state (8 atoms, 108 k-points, 500-point k-mesh for the density and further k-points of its own for the field's response): 28 s on 16 vCPUs (AMD EPYC).", "pydefect, finite-size charge corrections, 17 runs: 2 s each on 4 vCPUs (AMD EPYC), summing to 34 s.", "Its runs, timed or not, include those on the perfect crystal, and any on an element, but not those behind its hull of competing phases."]}}